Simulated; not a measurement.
{"fragment": "Mo(C6H6)2", "formula": "MoC12H12", "abbreviations": {"C6H6": "benzene, C6H6"}, "face": "hexagonal MoSi₂(10-11)", "about": "Part of a network of reactions for the thermal atomic layer deposition of MoSi2 on itself. The slab was cut from the crystal at rev-vdW-DF2's lattice (a = 4.612, c = 6.600 Å), and is 6.8 Å thick, with its lowest 45% of atoms held and Si outermost. In rev-vdW-DF2 it had the lowest surface energy, by only 0.7%, of 24 endings of 6 low-index faces that aren't polar, each in its smallest cell, at chemical potentials midway between those of the film's equilibria with its two neighbouring solids. In rev-vdW-DF2's tests of this slab with Cl, CO and an adatom, a finer k-mesh than the energies' moved an energy of adsorption by up to 0.02 eV (1.5%), a wider cell (where the site was the same) by 0.02 eV (1.3%), and more held layers by 0.03 eV (2.0%), where the percentages are of those energies' mean size. The solid MoSi2 of a cycle's reactions is the usual form, against which this one's static energy is +0.028 eV an atom in rev-vdW-DF2. The film is taken to be this form of the crystal, though it may grow in another, or be amorphous.", "method": "Plane-wave PAW DFT. rev-vdW-DF2 made the structures and vibrations, from starts that learned potentials proposed, and r²SCAN+rVV10, optB88-vdW and RPBE are single points on those structures. optB88-vdW is close kin to rev-vdW-DF2, so their agreement shows little, and RPBE has no dispersion, so it binds large fragments too weakly. A star marks what is adsorbed. Each fragment is alone in its cell on a clean face, where a film that grows is crowded and rough. Energies are electronic, with no zero-point energy unless they say so. The slab is Mo30Si70, with its lowest 45 atoms held, in a cell of 1.78 nm² by 27.5 Å, with a dipole correction. Its k-mesh is 2×2 shifted for structures and 2×2 shifted for energies, which are extrapolated from a Gaussian smearing of 0.2 eV. Each energy had a search for lower electronic states. rev-vdW-DF2's also tested for a magnet, and the other methods have spin only where it found one. Free molecules and solids were relaxed in rev-vdW-DF2 too, in cells and meshes of their own, and each method has one cutoff for them and the slab. Atoms count as bonded within 1.22 times the sum of their covalent radii plus 0.1 Å, and hollows of different stacking aren't told apart. Wavenumbers are with the slab held still, so by the reduced mass the stretch of a bond to one of its atoms is too low, by up to about half where that atom is much the lighter.", "search": "The learned potential PET-MAD relaxed 112 starts, which were made by bringing the free molecule down onto the face, so a form that lies behind a barrier isn't among them. It then tried 96 changes to the lowest. Another learned potential relaxed 144 more starts. DFT relaxed 4 of the proposed structures. Its metal stayed off the slab. ", "known_errors": ["Against 9 binding energies of H, O and small molecules on Ru, Rh and Ir, derived from measurements, the mean absolute error was 0.33 eV (29% of the mean size) in rev-vdW-DF2, 0.49 (43%) in r²SCAN+rVV10, 0.33 (29%) in optB88-vdW and 0.29 (25%) in RPBE. In rev-vdW-DF2, all of them were too strong. RPBE's error is mostly that of NH₃ and two alkanes, which it binds too weakly or not at all. In rev-vdW-DF2, 7 differences between them of over 0.2 eV (0.61 on average) were 25% off, and 100% had the right sign. So rev-vdW-DF2 missed our pass mark (0.2 eV and 25%, with differences under 50% off and 85% right in sign). Trends between faces are barely tested. No measured case had a halogen, a precursor or a large ligand, or was on Mo or a compound.", "In all 26 whole reactions that were checked against tabulated enthalpies (of metal halides, carbonyls and RuO₄), all four methods put the way from the gaseous precursor to the film too far uphill, by a mean 1.6 to 1.9 eV a molecule (47% to 57% of the mean size). Their spread doesn't show this error, and how it's shared among the steps is unknown.", "A random 75 early fragments were searched again, about three times as hard and from another seed. In rev-vdW-DF2 that found a state over 0.1 eV lower (3% of a mean formation energy) in 6 of them, by at most 0.8 eV. The larger ones among them had had about 50 to 65 starts on PET-MAD, where later ones have 112."], "adsorption_energy_eV": {"reaction": "Mo(C6H6)2(g) → Mo(C6H6)2*", "rev-vdW-DF2": -1.21, "r²SCAN+rVV10": -1.37, "optB88-vdW": -1.34, "RPBE": -0.21, "range": "1.16 eV, 112% of their mean size (0.16 eV without RPBE)", "signs": "agree"}, "formation_energy_eV": {"reaction": "Mo(solid) + 12 CH4(g) → Mo(C6H6)2* + 18 H2(g)", "rev-vdW-DF2": 12.99, "r²SCAN+rVV10": 14.62, "optB88-vdW": 12.8, "RPBE": 15.61, "range": "2.81 eV, 20% of their mean size (1.82 eV without RPBE)", "signs": "agree"}, "desorption": {"about": "Whole, by detailed balance with an ideal gas, assuming that every collision sticks with no barrier, on 15 sites a nm². It may react sooner. The adsorbate's atoms vibrate harmonically on a rigid slab, with imaginary modes and those under 50 cm⁻¹ raised to that, which understates the entropy of what is loosely bound.", "°C": [200, 300, 400], "rev-vdW-DF2_zero_point_change_on_adsorbing_eV": 0.05, "free_energy_of_adsorption_at_10_Pa_eV": {"rev-vdW-DF2": [0.08, 0.33, 0.57], "r²SCAN+rVV10": [-0.08, 0.16, 0.41], "optB88-vdW": [-0.05, 0.2, 0.45]}, "log10_rate_constant_per_s": {"rev-vdW-DF2": [4.6, 6.6, 7.9], "r²SCAN+rVV10": [2.8, 5.1, 6.7], "optB88-vdW": [3.2, 5.4, 7.0], "range": [1.8, 1.5, 1.2]}, "unbound_at_this_structure_or_too_weakly_bound_for_a_rate_in": ["RPBE"]}, "in_rev-vdW-DF2": {"bonded": "no bond to the slab", "bonds_to_the_slab_Å": "none, and the nearest contact is 2.89 Å", "own_bonds_Å": {"Mo1–C2": 2.29, "Mo1–C4": 2.31, "C2–C4": 1.42, "Mo1–C6": 2.3, "C4–C6": 1.42, "Mo1–C8": 2.28, "C6–C8": 1.42, "Mo1–C10": 2.27, "C8–C10": 1.42, "Mo1–C12": 2.27, "C2–C12": 1.42, "C10–C12": 1.42, "Mo1–C14": 2.28, "Mo1–C16": 2.27, "C14–C16": 1.42, "Mo1–C18": 2.27, "C16–C18": 1.43, "Mo1–C20": 2.29, "C18–C20": 1.42, "Mo1–C22": 2.31, "C20–C22": 1.42, "Mo1–C24": 2.3, "C14–C24": 1.42, "C22–C24": 1.42}, "bader_charge_e": 0.41, "bader_charges_e": {"Mo1": 1.12, "C2": -0.11, "C4": -0.12, "C6": -0.12, "C8": -0.11, "C10": -0.12, "C12": -0.12, "C14": -0.11, "C16": -0.12, "C18": -0.11, "C20": -0.11, "C22": -0.12, "C24": -0.11}, "work_function_eV": {"clean": 5.08, "with_it": 3.72}, "moment_of_the_cell_μB": 0.54, "largest_move_of_a_slab_atom_Å": 0.02, "wavenumbers_cm-1": "29 34 45 48 59 61 73 112 117 278 333 335 350 377 383 410 411 446 449 590 592 607 608 619 629 766 768 828 831 846 849 865 871 891 893 922 924 962 964 990 992 994 994 996 999 1112 1115 1123 1124 1128 1129 1307 1307 1366 1382 1412 1413 1415 1416 1449 1450 1490 1491 3059 3065 3073 3076 3081 3083 3087 3088 3095 3095 3099 3100", "poses_and_their_eV_above_it_on_the_structures_mesh": [["no bond to the slab", 0.0], ["no bond to the slab", 0.23]], "structure_Å": "Mo1 0.00 0.00 3.91; C2 -2.23 0.40 3.54; H3 -2.99 -0.32 3.22; C4 -1.50 1.12 2.56; H5 -1.71 0.96 1.50; C6 -0.48 2.03 2.95; H7 0.10 2.56 2.19; C8 -0.20 2.23 4.33; H9 0.59 2.92 4.63; C10 -0.94 1.51 5.32; H11 -0.71 1.65 6.37; C12 -1.95 0.59 4.92; H13 -2.50 0.02 5.67; C14 2.08 -0.46 4.73; H15 2.72 0.21 5.29; C16 1.13 -1.28 5.40; H17 1.05 -1.23 6.49; C18 0.26 -2.13 4.66; H19 -0.48 -2.74 5.18; C20 0.34 -2.17 3.24; H21 -0.33 -2.80 2.66; C22 1.30 -1.36 2.57; H23 1.35 -1.38 1.48; C24 2.16 -0.50 3.31; H25 2.86 0.14 2.78"}, "run_times": ["a search for a fragment's poses with the learned potential PET-MAD (125 atoms): 841 s on 16 vCPUs (AMD EPYC).", "relaxations with a learned potential, and not DFT (125 atoms): 12 s on one shared H100.", "rev-vdW-DF2 relaxation of a slab, 5 runs (100 to 125 atoms): 159 to 2,204 s each on 16 vCPUs (AMD EPYC, Intel Xeon).", "rev-vdW-DF2 single point on a slab, with a search for lower electronic states, 3 runs (100 to 125 atoms): 29 to 552 s each on 16 vCPUs (AMD EPYC, Intel Xeon).", "r²SCAN+rVV10 single point on a slab, with a search for lower electronic states, 2 runs (100 to 125 atoms): 125 to 269 s each on 16 vCPUs (AMD EPYC, Intel Xeon).", "optB88-vdW single point on a slab, with a search for lower electronic states, 2 runs (100 to 125 atoms): 38 to 301 s each on 16 vCPUs (AMD EPYC, Intel Xeon).", "RPBE single point on a slab, with a search for lower electronic states, 2 runs (100 to 125 atoms): 56 to 238 s each on 16 vCPUs (Intel Xeon).", "rev-vdW-DF2 force constants of an adsorbate by finite differences in the DFT code, 5 runs (125 atoms): 1,259 to 4,931 s each on 16 vCPUs (AMD EPYC, Intel Xeon)."]}